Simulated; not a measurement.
{"formula": "C8H5BrCl3N3", "space_group": "P2_1/m", "property": "band gap", "method": {"name": "HSE06, without phonons or spin–orbit coupling, but for the values that name the coupling", "program": "dft", "known_error": ""}, "notes": ["HSE06's band edges were sought on its k-mesh, at points where the ground state's bands lie at or near their edges, and where its own levels pointed to a narrower gap. So a place that symmetry doesn't fix is usually taken from those bands, and is only rough.", "Coordinates of k are in the reciprocal axes of the conventional cell.", "The remaining notes are on the crystal's structure and ground state.", "A measured crystal that otherwise matches it is reported with a distortion to a lower symmetry, which the calculated one lacks."], "structure": {"cell": {"a": 7.286, "b": 6.56, "c": 11.15, "beta": 91.38}, "sites": [["C", "2e", 0.0081, 0.25, 0.089], ["C", "2e", 0.1144, 0.25, 0.3217], ["C", "2e", 0.2391, 0.25, 0.2269], ["C", "2e", 0.5594, 0.25, 0.9297], ["C", "2e", 0.7219, 0.25, 0.0119], ["C", "2e", 0.7828, 0.25, 0.3886], ["C", "2e", 0.9069, 0.25, 0.9823], ["C", "2e", 0.9293, 0.25, 0.2962], ["H", "2e", 0.1641, 0.25, 0.4137], ["H", "2e", 0.3857, 0.25, 0.2455], ["H", "2e", 0.433, 0.25, 0.9799], ["H", "4f", 0.4393, 0.6153, 0.1281], ["N", "2e", 0.1876, 0.25, 0.113], ["N", "2e", 0.7032, 0.25, 0.1321], ["N", "2e", 0.8754, 0.25, 0.1783], ["Br", "2e", 0.0116, 0.25, 0.8314], ["Cl", "2e", 0.8743, 0.25, 0.5376], ["Cl", "4f", 0.3556, 0.5254, 0.6287]], "relaxed_in": "r²SCAN+rVV10", "starting_structure": "a measured one from the Crystallography Open Database"}, "values": {"band_gap_eV": 3.18, "gap_type": "indirect", "valence_top_at": "zone-boundary point k = (0, 0, 0.5)", "conduction_bottom_at": "near k = (0.5, 0.42, −0.5)", "least_direct_gap_eV": 3.25, "least_direct_gap_at": "near k = (0.5, 0.33, −0.5)", "band_gap_with_spin_orbit_eV": 3.18}, "ground_state": {"method": "r²SCAN+rVV10", "program": "dft", "energy_above_hull_meV_per_atom": 317, "band_gap_eV": 2.43, "magnetic_order": "none"}, "notes_on_the_results": {"notes": ["Spin–orbit coupling doesn't change the gap in r²SCAN on this structure, and so is taken not to change HSE06's.", "The remaining notes are on the crystal's structure and ground state.", "Its volume ends 5% smaller than in the measured structure from which it began. The calculation leaves out thermal and zero-point expansion.", "The crystal's relaxation began in space group P2_1 with 40 atoms in the primitive cell, and ended within 0.03 Å of the higher symmetry of space group P2_1/m."]}, "run_times": {"this_property": ["HSE06 single point with band energies (40 atoms, 18 k-points, bands at 8 k-points): 52 s on 16 vCPUs (AMD EPYC).", "r²SCAN single point (40 atoms, 18 k-points): 17 s on 4 vCPUs (AMD EPYC).", "r²SCAN single point (40 atoms, 72 k-points): 28 s on 16 vCPUs (Intel Xeon).", "r²SCAN single point with band energies, 3 runs (40 atoms, 18 k-points): from 7 s (bands at 9 k-points) to 24 s (bands at 51 k-points) on 16 vCPUs (AMD EPYC), summing to 43 s.", "r²SCAN+SOC single point with band energies (40 atoms, 18 k-points, with a search for the band edges over many further k-points): 43 s on 16 vCPUs (Intel Xeon).", "Together these used 45 vCPU-minutes.", "Of these, the runs added for a study of the band edges with spin–orbit coupling (methods run: r²SCAN, r²SCAN+SOC) used 32 vCPU-minutes.", "A calculation may also rest on runs that weren't added for it."]}}